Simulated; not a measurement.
{"subject": "A step of wet etching: the B–O bond of B(OH)F–OSi(OH)₃, attacked in water by HF₂⁻ with NH₄⁺, with 3 further water molecules", "context": "The cluster is a free molecule that stands for one site of borosilicate glass, with no lattice to hold it. The etchant is met in buffered HF. Clusters and etchants are crossed systematically, so this needn't be a workable etch, and one step's rate isn't a film's etch rate.", "cluster_smiles": "O[Si](O)(O)[O:2][B:1](O)F", "etchant_smiles": "[F-:3].F.[NH4+]", "numbered_atoms": "1 is the centre, 2 leaves it, and 3 or an atom like it attacks. Protons on N, O, S and halogens are free to move, so the names are of the starting forms.", "total_charge": 0, "method": {"search": "A learned potential (OrbMol-v2), with a correction for the solvent that we fitted to DFT, searched at random for the complexes, intermediates and saddles, with protons passing directly or by way of the other molecules. It kept only paths on which the named etchant breaks the named bond, though a water may bind the centre too, and which leave the cluster's other bonds whole. So an attack by another of the molecules, on another bond or on a capping group may be faster. Most of that search ran on a quicker network that we taught to copy the potential, which then refined the lowest. All structures are closed shells, so no path by way of radicals, or of the solid's own electrons and holes, was searched.", "structures_and_vibrations": "B3LYP-D4 in PySCF, in a C-PCM continuum of water with SMD's radii (but at least 2 Å for metals), then converged the lowest candidates, followed each saddle downhill to both its ends by relaxations in short steps, and gave the vibrations, by differences of its forces. Its basis is def2-SVP on H to F, and def2-TZVP on heavier atoms without the main groups' f functions, with diffuse functions on N, chalcogens and halogens. Every structure, vibration and energy here is from DFT or beyond. ", "energies": "Final energies are single points by PySCF, in the def2-TZVPD basis with density fitting, in SMD's continuum of water at 25 °C, with SMD18's radii for Br and I and at least 2 Å for each metal. Elements past Kr have def2's scalar-relativistic core potentials, and there is no other relativity, no spin–orbit coupling and no counterpoise correction. The second continuum is C-PCM, with 1.2 times the van der Waals radii (1.32 Å for H, and at least 2.4 Å for metals) and no surface tensions. The values in a vacuum are on the same structures. There most ions with two or more negative charges don't bind their last electrons, which only the basis holds in. CCSD(T) is a composite estimate of its basis limit in a vacuum, with ωB97M-V's solvation energy added: Hartree–Fock in quadruple zeta, MP2's correlation extrapolated from triple and quadruple zeta (both by PySCF), and Psi4's DLPNO-CCSD(T) less its local MP2 in triple zeta, with its normal cut-offs, but for a tight one on pairs and looser ones on triples. The bases are jun-cc-pV(n+d)Z for H, B to F and Al to Cl, cc-pwCVnZ for the d block, and aug-cc-pwCVnZ less its highest diffuse shell for the heavier p block, with core potentials from Cu on. The d block's outer cores and the heavier p block's d shells are correlated, and other cores are frozen. On 14 small reactions of ours, the local approximation was 0.014 eV (0.6% of their mean size) from canonical CCSD(T) on average, and at most 0.04 eV (3%), and bound every complex a little too weakly.", "charges_and_bond_orders": "Charges, Wiberg's bond orders (both in intrinsic atomic orbitals) and frontier levels are ωB97M-V's in SMD. Atoms are numbered by their lines in that point's own structure, and angles are in degrees.", "free_energies": "A free energy adds to each method's energy the zero-point and thermal terms of a rigid rotor and harmonic oscillator, with Grimme's free-rotor entropy for soft modes, at 1 mol/L. Each state is the lowest arrangement that was found for it, with no symmetry number or entropy of conformers, so values are for one bond. Changes of conformer and of hydrogen bonds, the moves of protons away from an intermediate's centre or within the reactants' and products' complexes, and a metal's uptake of water are all taken to be fast.", "barriers_and_rates": "The barrier is the largest rise in free energy along the path, from the separate reactants, their complex, or any intermediate that is reached before that rise's top. B3LYP-D4, with estimated thermal terms, judges which minima off the path are so reached. But where such a minimum seemed deep enough to raise the barrier, and its way in lay within about 30 kJ/mol of that top, ωB97M-V at 25 °C settles it for all methods. Every method's barrier is along the path that is lowest by ωB97M-V, which needn't be its own lowest. Rates are Eyring's, with no tunnelling or recrossing. The continuum is that of pure water at 25 °C at every temperature, which is a rough stand-in for a hot or concentrated bath, and its own entropy is counted in the energy. Bringing molecules together costs a gas's entropy here, so a barrier from the separate reactants probably grows too fast with temperature, by roughly 15 kJ/mol in 100 K, and these rates give no reliable activation energy."}, "known_errors": "These calculations missed their check against measurements, in every method. On 31 measured rates of molecules in water, ωB97M-V's barriers are 13 kJ/mol (17%) off on average, which is over a hundredfold in rate. It orders 49 of 53 clearly different pairs of molecules' rates rightly, but its differences are about as far off as the measured ones are large. Against 19 etch rates of Si, Ge and their compounds, each taken as one site's barrier, it's 27 kJ/mol (30%) off, and orders only 16 of 21 clear pairs rightly, so it doesn't predict selectivities. Its 22 activation energies are 30 kJ/mol (51%) too low on average. No molecule tested an oxidation, fluoride's attack on Si, or any bond of Si or Ge but Si–O, and nothing tested HfO₂, ZrO₂, a low-k film or any III–V compound but AlN. For four reactions of fluoroborates, ωB97M-V's barriers are 16 kJ/mol (17%) off on average. In our own tests, three new searches in place of the one, with an earlier and less thorough way of following them up, moved 102 barriers by 4 kJ/mol (6%) on average, 13 of them by over 10, and by at most 26. Converging and vibrating the structures again in a triple-zeta basis on every atom moved 21 smaller cases' barriers by 1.2 kJ/mol (1.4%) on average, and by at most 4. The forces leave out the grid's response. Adding it, on a finer grid, moved 34 structures' free energies by 0.3 kJ/mol on average (0.4% of a typical barrier), and by at most 3.", "separate_reactants": {"about": "The zero of every level is the cluster alone at 1 mol/L, and the etchant together with its waters at 1 mol/L, each in the continuum. That leaves out the coming together of HF₂⁻ and NH₄⁺ from a dilute bath, whose free energy is +11 kJ/mol by ωB97M-V at 1 mol/L, from three waters round each.", "cluster": {"centre": "B2", "centre's_charge": 1.08, "centre's_neighbours": [{"atoms": "B2–O4", "group": "O(Si), which leaves", "length_ang": 1.362, "bond_order": 0.97, "charge": -0.88, "hydrogen_bonds_accepted": 0}, {"atoms": "B2–O1", "group": "OH", "length_ang": 1.352, "bond_order": 1.04, "charge": -0.75, "hydrogen_bonds_accepted": 0, "angle_from_the_leaving_atom": 126}, {"atoms": "B2–F3", "group": "F", "length_ang": 1.349, "bond_order": 0.84, "charge": -0.45, "hydrogen_bonds_accepted": 0, "angle_from_the_leaving_atom": 117}], "highest_filled_eV": -11.726, "lowest_empty_eV": 0.464}, "etchant_with_its_waters": {"molecules": "HF₂⁻ + NH₄⁺ + 3 H₂O", "highest_filled_eV": -11.541}}, "mechanism": "associative: the centre takes a new group, and the bond breaks afterwards", "lowest_path_found": [{"point": "the reactants' complex", "molecules": "BSiH₄O₅F + HF₂⁻ + NH₄⁺ + 3 H₂O", "free_energy_at_25_C_kJ_per_mol": {"ωB97M-V": 4.9, "PBE0-D3(BJ)": -0.6, "r²SCAN-D4": -3.6, "LC-ωPBE-D3(BJ)": 6.4, "ωB97M-V in C-PCM": 5.9}, "energy_without_thermal_terms_by_ωB97M-V_kJ_per_mol": -59.3, "centre": "B6", "centre's_charge": 1.06, "centre's_neighbours": [{"atoms": "B6–O5", "group": "O(Si), which leaves", "length_ang": 1.356, "bond_order": 0.98, "charge": -0.88, "hydrogen_bonds_accepted": 0}, {"atoms": "B6–O7", "group": "OH", "length_ang": 1.347, "bond_order": 1.07, "charge": -0.75, "hydrogen_bonds_accepted": 0, "angle_from_the_leaving_atom": 124}, {"atoms": "B6–F8", "group": "F", "length_ang": 1.358, "bond_order": 0.83, "charge": -0.45, "hydrogen_bonds_accepted": 0, "angle_from_the_leaving_atom": 119}]}, {"point": "saddle 1", "what": "Between the two ends of its descents, B6–F10 forms.", "unstable_mode_per_cm": "244i", "that_mode_mostly_changes": ["B6–F10"], "free_energy_at_25_C_kJ_per_mol": {"ωB97M-V": 21.3, "PBE0-D3(BJ)": 20.1, "r²SCAN-D4": 14.5, "LC-ωPBE-D3(BJ)": 25.4, "ωB97M-V in C-PCM": 20.9}, "energy_without_thermal_terms_by_ωB97M-V_kJ_per_mol": -46.2, "centre": "B6", "centre's_charge": 1.0, "centre's_neighbours": [{"atoms": "B6–O5", "group": "O(Si), which leaves", "length_ang": 1.38, "bond_order": 0.91, "charge": -0.89, "hydrogen_bonds_accepted": 0}, {"atoms": "B6–O7", "group": "OH", "length_ang": 1.37, "bond_order": 1.0, "charge": -0.78, "hydrogen_bonds_accepted": 0, "angle_from_the_leaving_atom": 125}, {"atoms": "B6–F8", "group": "F", "length_ang": 1.375, "bond_order": 0.78, "charge": -0.48, "hydrogen_bonds_accepted": 0, "angle_from_the_leaving_atom": 115}, {"atoms": "B6–F10", "group": "F", "length_ang": 1.987, "bond_order": 0.25, "charge": -0.56, "hydrogen_bonds_accepted": 2, "angle_from_the_leaving_atom": 99}]}, {"point": "intermediate 1", "what": "an adduct", "molecules": "BSiH₄O₅F₂⁻ + HF + NH₄⁺ + 3 H₂O", "free_energy_at_25_C_kJ_per_mol": {"ωB97M-V": -21.2, "PBE0-D3(BJ)": -24.6, "r²SCAN-D4": -28.4, "LC-ωPBE-D3(BJ)": -22.8, "ωB97M-V in C-PCM": -21.7}, "energy_without_thermal_terms_by_ωB97M-V_kJ_per_mol": -86.3, "centre": "B6", "centre's_charge": 1.01, "centre's_neighbours": [{"atoms": "B6–O5", "group": "O(Si), which leaves", "length_ang": 1.439, "bond_order": 0.79, "charge": -0.91, "hydrogen_bonds_accepted": 0}, {"atoms": "B6–O7", "group": "OH", "length_ang": 1.471, "bond_order": 0.73, "charge": -0.71, "hydrogen_bonds_accepted": 1, "angle_from_the_leaving_atom": 115}, {"atoms": "B6–F8", "group": "F", "length_ang": 1.418, "bond_order": 0.72, "charge": -0.52, "hydrogen_bonds_accepted": 0, "angle_from_the_leaving_atom": 109}, {"atoms": "B6–F10", "group": "F", "length_ang": 1.44, "bond_order": 0.68, "charge": -0.51, "hydrogen_bonds_accepted": 1, "angle_from_the_leaving_atom": 109}]}, {"point": "saddle 2", "what": "Between the two ends of its descents, H23 moves from O13 to O5.", "unstable_mode_per_cm": "568i", "that_mode_mostly_changes": ["O5–H23", "O13–H23"], "free_energy_at_25_C_kJ_per_mol": {"ωB97M-V": 8.4, "PBE0-D3(BJ)": 3.7, "r²SCAN-D4": -5.6, "LC-ωPBE-D3(BJ)": 7.4, "ωB97M-V in C-PCM": 20.2}, "energy_without_thermal_terms_by_ωB97M-V_kJ_per_mol": -65.1, "centre": "B6", "centre's_charge": 1.01, "centre's_neighbours": [{"atoms": "B6–O5", "group": "O(Si), which leaves", "length_ang": 1.526, "bond_order": 0.63, "charge": -0.84, "hydrogen_bonds_accepted": 1}, {"atoms": "B6–O7", "group": "OH", "length_ang": 1.428, "bond_order": 0.84, "charge": -0.8, "hydrogen_bonds_accepted": 1, "angle_from_the_leaving_atom": 112}, {"atoms": "B6–F8", "group": "F", "length_ang": 1.41, "bond_order": 0.73, "charge": -0.51, "hydrogen_bonds_accepted": 0, "angle_from_the_leaving_atom": 107}, {"atoms": "B6–F9", "group": "F", "length_ang": 1.425, "bond_order": 0.71, "charge": -0.51, "hydrogen_bonds_accepted": 0, "angle_from_the_leaving_atom": 106}], "other_changing_bonds": [{"atoms": "O5–H23", "length_ang": 1.232, "bond_order": 0.38}, {"atoms": "O13–H23", "length_ang": 1.187, "bond_order": 0.44}]}, {"point": "intermediate 2", "what": "an adduct", "molecules": "BSiH₅O₅F₂ + F⁻ + NH₄⁺ + 3 H₂O", "free_energy_at_25_C_kJ_per_mol": {"ωB97M-V": 6.4, "PBE0-D3(BJ)": 4.0, "r²SCAN-D4": -3.6, "LC-ωPBE-D3(BJ)": 6.2, "ωB97M-V in C-PCM": 11.7}, "energy_without_thermal_terms_by_ωB97M-V_kJ_per_mol": -68.1, "centre": "B6", "centre's_charge": 1.02, "centre's_neighbours": [{"atoms": "B6–O5", "group": "OH(Si), which leaves", "length_ang": 1.559, "bond_order": 0.58, "charge": -0.79, "hydrogen_bonds_accepted": 0}, {"atoms": "B6–O7", "group": "OH", "length_ang": 1.417, "bond_order": 0.87, "charge": -0.79, "hydrogen_bonds_accepted": 1, "angle_from_the_leaving_atom": 111}, {"atoms": "B6–F8", "group": "F", "length_ang": 1.402, "bond_order": 0.74, "charge": -0.51, "hydrogen_bonds_accepted": 0, "angle_from_the_leaving_atom": 106}, {"atoms": "B6–F9", "group": "F", "length_ang": 1.416, "bond_order": 0.72, "charge": -0.51, "hydrogen_bonds_accepted": 0, "angle_from_the_leaving_atom": 104}]}, {"point": "held point 1", "what": "No lower saddle was found for this part, in which B6–O5 breaks. In its place this is the structure relaxed with O5–B6 held apart, from which DFT falls to the bonded side when it's let go.", "force_left_on_that_bond_eV_per_ang": 0.07, "free_energy_at_25_C_kJ_per_mol": {"ωB97M-V": 27.3, "PBE0-D3(BJ)": 24.2, "r²SCAN-D4": 20.3, "LC-ωPBE-D3(BJ)": 33.3, "ωB97M-V in C-PCM": 28.1}, "energy_without_thermal_terms_by_ωB97M-V_kJ_per_mol": -42.2, "centre": "B6", "centre's_charge": 1.13, "centre's_neighbours": [{"atoms": "B6–O5", "group": "OH(Si), which leaves", "length_ang": 3.098, "bond_order": 0.03, "charge": -0.93, "hydrogen_bonds_accepted": 0}, {"atoms": "B6–O7", "group": "OH", "length_ang": 1.329, "bond_order": 1.09, "charge": -0.76, "hydrogen_bonds_accepted": 1, "angle_from_the_leaving_atom": 88}, {"atoms": "B6–F8", "group": "F", "length_ang": 1.342, "bond_order": 0.85, "charge": -0.45, "hydrogen_bonds_accepted": 0, "angle_from_the_leaving_atom": 85}, {"atoms": "B6–F9", "group": "F", "length_ang": 1.343, "bond_order": 0.85, "charge": -0.45, "hydrogen_bonds_accepted": 0, "angle_from_the_leaving_atom": 99}]}, {"point": "the products' complex", "molecules": "SiH₄O₄ + BHOF₃⁻ + NH₄⁺ + 3 H₂O", "free_energy_at_25_C_kJ_per_mol": {"ωB97M-V": -40.3, "PBE0-D3(BJ)": -39.8, "r²SCAN-D4": -42.4, "LC-ωPBE-D3(BJ)": -34.7, "ωB97M-V in C-PCM": -39.5}, "energy_without_thermal_terms_by_ωB97M-V_kJ_per_mol": -114.7, "centre": "B6", "centre's_charge": 1.08, "centre's_neighbours": [{"atoms": "B6–O5", "group": "OH(Si), which leaves", "length_ang": 5.119, "bond_order": 0, "charge": -0.92, "hydrogen_bonds_accepted": 0}, {"atoms": "B6–O7", "group": "OH", "length_ang": 1.439, "bond_order": 0.8, "charge": -0.78, "hydrogen_bonds_accepted": 1}, {"atoms": "B6–F8", "group": "F", "length_ang": 1.429, "bond_order": 0.68, "charge": -0.5, "hydrogen_bonds_accepted": 1}, {"atoms": "B6–F9", "group": "F", "length_ang": 1.41, "bond_order": 0.73, "charge": -0.52, "hydrogen_bonds_accepted": 0}, {"atoms": "B6–F10", "group": "F", "length_ang": 1.434, "bond_order": 0.68, "charge": -0.51, "hydrogen_bonds_accepted": 1}]}], "barrier": {"at_25_C_kJ_per_mol": {"ωB97M-V": 49.5, "PBE0-D3(BJ)": 48.8, "r²SCAN-D4": 49.3, "LC-ωPBE-D3(BJ)": 56.1, "ωB97M-V in C-PCM": 49.9}, "range_over_the_methods_kJ_per_mol": 7.3, "that_range_as_percent_of_ωB97M-V's_barrier": 15, "by_ωB97M-V_it_runs": "from intermediate 3, a side well that is reached more easily than that top, to held point 1", "its_parts_by_ωB97M-V_kJ_per_mol": {"energy_in_a_vacuum": 67.4, "the_continuum": -11.5, "zero_point_energy": -4.4, "thermal_enthalpy": 0.7, "minus_T_times_entropy": -2.7}, "the_same_rise_by_the_structures'_B3LYP-D4_kJ_per_mol": 50.0}, "rates": [{"celsius": 25, "barrier_by_ωB97M-V_kJ_per_mol": 49.5, "log10_of_the_rate_per_second_with_1_mol_per_L_of_etchant_with_its_parts_together": {"ωB97M-V": 4.1, "PBE0-D3(BJ)": 4.2, "r²SCAN-D4": 4.2, "LC-ωPBE-D3(BJ)": 3.0, "ωB97M-V in C-PCM": 4.1}}, {"celsius": 80, "barrier_by_ωB97M-V_kJ_per_mol": 49.3, "log10_of_the_rate_per_second_with_1_mol_per_L_of_etchant_with_its_parts_together": {"ωB97M-V": 5.6, "PBE0-D3(BJ)": 5.6, "r²SCAN-D4": 5.6, "LC-ωPBE-D3(BJ)": 4.5, "ωB97M-V in C-PCM": 5.4}}], "another_path": {"mechanism": "associative: the centre takes a new group, and the bond breaks afterwards", "points": ["the reactants' complex", "saddle 1", "intermediate 1", {"point": "saddle 3", "what": "Between the two ends of its descents, B6–O5 breaks and H23 moves from O13 to O5.", "unstable_mode_per_cm": "95i", "that_mode_mostly_changes": ["O5–B6"], "free_energy_at_25_C_kJ_per_mol": {"ωB97M-V": 28.2, "PBE0-D3(BJ)": 29.9, "r²SCAN-D4": 20.9, "LC-ωPBE-D3(BJ)": 38.1, "ωB97M-V in C-PCM": 26.8}, "energy_without_thermal_terms_by_ωB97M-V_kJ_per_mol": -45.7, "centre": "B6", "centre's_charge": 1.08, "centre's_neighbours": [{"atoms": "B6–O5", "group": "OH(Si), which leaves", "length_ang": 2.197, "bond_order": 0.19, "charge": -0.87, "hydrogen_bonds_accepted": 0}, {"atoms": "B6–O7", "group": "OH", "length_ang": 1.346, "bond_order": 1.03, "charge": -0.76, "hydrogen_bonds_accepted": 1, "angle_from_the_leaving_atom": 100}, {"atoms": "B6–F8", "group": "F", "length_ang": 1.35, "bond_order": 0.83, "charge": -0.46, "hydrogen_bonds_accepted": 0, "angle_from_the_leaving_atom": 96}, {"atoms": "B6–F9", "group": "F", "length_ang": 1.36, "bond_order": 0.81, "charge": -0.45, "hydrogen_bonds_accepted": 0, "angle_from_the_leaving_atom": 93}]}, "the products' complex"], "barrier_at_25_C_kJ_per_mol": {"ωB97M-V": 50.5, "PBE0-D3(BJ)": 54.5, "r²SCAN-D4": 49.9, "LC-ωPBE-D3(BJ)": 60.9, "ωB97M-V in C-PCM": 48.5}}, "other_minima": [{"point": "intermediate 3", "what": "an adduct", "molecules": "BSiH₅O₅F₂ + F⁻ + NH₄⁺ + 3 H₂O", "free_energy_at_25_C_kJ_per_mol": {"ωB97M-V": -22.3, "PBE0-D3(BJ)": -23.5, "r²SCAN-D4": -29.0, "LC-ωPBE-D3(BJ)": -21.2, "ωB97M-V in C-PCM": -17.7}, "energy_without_thermal_terms_by_ωB97M-V_kJ_per_mol": -98.1, "centre": "B6", "centre's_charge": 1.03, "centre's_neighbours": [{"atoms": "B6–O5", "group": "O(Si), which leaves", "length_ang": 1.422, "bond_order": 0.83, "charge": -0.92, "hydrogen_bonds_accepted": 0}, {"atoms": "B6–O7", "group": "OH₂", "length_ang": 1.516, "bond_order": 0.64, "charge": -0.65, "hydrogen_bonds_accepted": 0, "angle_from_the_leaving_atom": 112}, {"atoms": "B6–F8", "group": "F", "length_ang": 1.408, "bond_order": 0.73, "charge": -0.52, "hydrogen_bonds_accepted": 0, "angle_from_the_leaving_atom": 110}, {"atoms": "B6–F10", "group": "F", "length_ang": 1.426, "bond_order": 0.7, "charge": -0.5, "hydrogen_bonds_accepted": 1, "angle_from_the_leaving_atom": 113}]}], "ways_into_side_wells": [{"from": "intermediate 1", "to": "intermediate 3", "point": "saddle 4", "what": "Between the two ends of its descents, H19 moves from F9 to O7.", "unstable_mode_per_cm": "457i", "that_mode_mostly_changes": ["O7–H19"], "free_energy_at_25_C_kJ_per_mol": {"ωB97M-V": 5.4, "PBE0-D3(BJ)": 12.4, "r²SCAN-D4": 8.8, "LC-ωPBE-D3(BJ)": 14.1, "ωB97M-V in C-PCM": 9.1}, "energy_without_thermal_terms_by_ωB97M-V_kJ_per_mol": -66.6, "centre": "B6", "centre's_charge": 0.98, "centre's_neighbours": [{"atoms": "B6–O5", "group": "O(Si), which leaves", "length_ang": 1.46, "bond_order": 0.75, "charge": -0.93, "hydrogen_bonds_accepted": 1}, {"atoms": "B6–O7", "group": "OH", "length_ang": 1.436, "bond_order": 0.83, "charge": -0.83, "hydrogen_bonds_accepted": 1, "angle_from_the_leaving_atom": 110}, {"atoms": "B6–F8", "group": "F", "length_ang": 1.424, "bond_order": 0.71, "charge": -0.53, "hydrogen_bonds_accepted": 0, "angle_from_the_leaving_atom": 110}, {"atoms": "B6–F10", "group": "F", "length_ang": 1.457, "bond_order": 0.66, "charge": -0.51, "hydrogen_bonds_accepted": 1, "angle_from_the_leaving_atom": 110}], "other_changing_bonds": [{"atoms": "O7–H19", "length_ang": 2.043, "bond_order": 0.04}, {"atoms": "F9–H19", "length_ang": 0.953, "bond_order": 0.69}]}], "net_reaction": {"about": "That bond's reaction with the neutral reagent, between separate molecules in the continuum with no explicit water, each at 1 mol/L but for water, which is pure. Against eight measured equilibria, ωB97M-V's net reactions are 28 kJ/mol (109%) too favourable for the four in which HF replaces a borate's OH, and 6 (47%) off on average for the rest. Against the NBS tables (Wagman et al., J. Phys. Chem. Ref. Data 11, Suppl. 2, 1982), ωB97M-V in SMD hydrates a lone HF 14 kJ/mol (43%) too weakly, and a water 4 kJ/mol (16%) too strongly, which by itself makes the side with HF too high.", "smiles": "F + OB(F)O[Si](O)(O)O >> OB(F)F + O[Si](O)(O)O", "free_energy_at_25_C_kJ_per_mol": {"ωB97M-V": -17.8, "PBE0-D3(BJ)": -17.0, "r²SCAN-D4": -20.1, "LC-ωPBE-D3(BJ)": -16.6, "CCSD(T)": -16.7, "ωB97M-V in C-PCM": -11.1}, "energy_without_thermal_terms_by_ωB97M-V_kJ_per_mol": -8.6}, "starts_in_the_search": 10313, "doubts": ["Some of these results are doubtful; see the notes after them."], "series": ["B–OSi(OH)₃, with OH or F on the centre, in which what changes is the number of F groups on the centre", "B(OH)F–OSi(OH)₃ with each etchant"], "structures_ang": {"the separate cluster": ["O 2.214 0.221 0.915", "B 1.408 1.236 0.529", "F 1.891 2.487 0.670", "O 0.155 1.106 0.010", "Si -0.837 -0.156 -0.343", "O -2.262 -0.012 0.423", "O 0.053 -1.451 0.114", "O -1.266 -0.151 -1.909", "H 1.799 -0.653 0.785", "H -2.289 -0.008 1.391", "H -0.277 -2.356 0.008", "H -0.589 -0.264 -2.593"], "the reactants' complex": ["O 0.278 1.349 1.894", "Si -0.420 -0.108 2.072", "O -0.236 -0.578 3.626", "O -2.004 -0.045 1.727", "O 0.338 -1.124 1.025", "B 0.728 -2.413 0.861", "O 1.312 -2.882 -0.258", "F 0.536 -3.300 1.870", "F 1.847 1.051 -1.702", "F 1.354 -1.121 -2.216", "N -0.472 2.323 -0.786", "O -2.497 0.356 -0.887", "O 2.717 1.343 0.858", "O -1.322 -1.594 -2.318", "H 1.229 1.382 1.581", "H -0.671 -1.390 3.926", "H -2.267 0.087 0.776", "H 1.387 -2.208 -0.980", "H 1.610 -0.014 -1.952", "H 0.368 1.921 -1.246", "H -0.291 2.358 0.230", "H -1.290 1.693 -0.946", "H -0.665 3.261 -1.150", "H -2.116 -0.389 -1.429", "H -3.401 0.494 -1.207", "H 3.220 2.168 0.937", "H 2.501 1.259 -0.098", "H -1.415 -2.459 -1.890", "H -0.354 -1.417 -2.317"], "saddle 1": ["O 0.497 0.769 2.415", "Si -0.039 -0.697 1.955", "O -0.230 -1.645 3.276", "O 1.051 -1.501 1.041", "O -1.451 -0.607 1.161", "B -2.348 0.075 0.365", "O -2.334 1.429 0.154", "F -3.594 -0.501 0.277", "F -0.631 0.827 -2.876", "F -1.745 -0.587 -1.408", "N -0.317 -2.843 -1.028", "O 0.077 2.671 0.586", "O 1.483 1.875 -1.578", "O 2.857 -0.152 -0.327", "H 0.398 1.531 1.787", "H -0.944 -1.433 3.895", "H 1.749 -0.975 0.546", "H -1.474 1.880 0.315", "H -1.137 0.207 -2.215", "H 0.309 -2.520 -0.259", "H -0.878 -3.641 -0.712", "H 0.239 -3.124 -1.842", "H -0.940 -2.038 -1.273", "H 0.646 2.520 -0.212", "H 0.103 3.620 0.777", "H 0.755 1.512 -2.134", "H 1.974 2.488 -2.146", "H 2.410 0.596 -0.794", "H 3.513 0.266 0.251"], "intermediate 1": ["O 0.032 -0.248 1.850", "Si -1.191 -0.966 1.042", "O -0.565 -2.317 0.330", "O -2.315 -1.358 2.173", "O -1.854 -0.087 -0.115", "B -1.652 0.830 -1.205", "O -0.315 1.442 -1.262", "F -2.588 1.890 -1.109", "F 0.346 3.122 0.249", "F -1.884 0.140 -2.447", "N 2.579 -0.315 0.687", "O 1.678 -0.278 -1.961", "O -0.206 -2.160 -2.424", "O -0.227 2.234 2.700", "H -0.106 0.669 2.232", "H -0.178 -3.010 0.885", "H -3.172 -1.697 1.873", "H 0.425 0.834 -1.512", "H 0.040 2.338 -0.438", "H 3.113 -1.149 0.951", "H 2.368 -0.334 -0.338", "H 1.671 -0.293 1.207", "H 3.128 0.521 0.914", "H 2.203 -0.053 -2.744", "H 1.092 -1.039 -2.222", "H -0.892 -1.490 -2.604", "H -0.332 -2.363 -1.470", "H -1.140 2.470 2.929", "H -0.057 2.668 1.829"], "saddle 2": ["O 1.496 2.172 0.631", "Si -0.097 2.113 0.907", "O -0.514 3.104 2.140", "O -1.017 2.643 -0.323", "O -0.541 0.532 1.210", "B 0.090 -0.398 2.243", "O 0.982 -1.335 1.639", "F -0.963 -1.083 2.882", "F 0.736 0.452 3.186", "F 2.643 0.003 0.088", "N 1.288 -0.834 -2.013", "O -0.249 -2.690 -0.322", "O -1.919 -0.733 -0.320", "O -0.988 0.930 -2.430", "H 1.992 1.316 0.403", "H -0.033 3.004 2.974", "H -1.002 2.126 -1.166", "H 1.675 -0.875 1.098", "H 0.570 -0.135 -2.280", "H 0.805 -1.685 -1.683", "H 1.871 -1.059 -2.825", "H 1.884 -0.465 -1.217", "H -1.284 -0.076 0.439", "H -0.492 -3.605 -0.117", "H 0.237 -2.330 0.474", "H -1.398 -1.608 -0.376", "H -2.792 -0.929 0.059", "H -1.597 0.293 -2.011", "H -1.380 1.153 -3.289"], "intermediate 2": ["O 1.440 2.094 0.661", "Si -0.152 2.066 0.907", "O -0.603 3.063 2.114", "O -1.069 2.521 -0.347", "O -0.602 0.474 1.262", "B 0.035 -0.466 2.330", "O 0.916 -1.399 1.729", "F -1.030 -1.124 2.962", "F 0.663 0.423 3.235", "F 2.595 -0.070 0.198", "N 1.210 -0.899 -1.909", "O -0.291 -2.769 -0.280", "O -2.063 -0.774 -0.305", "O -0.626 1.228 -2.674", "H 1.944 1.230 0.462", "H -0.135 2.996 2.960", "H -0.921 2.086 -1.226", "H 1.620 -0.945 1.195", "H 0.562 -0.149 -2.217", "H 0.662 -1.702 -1.550", "H 1.785 -1.200 -2.701", "H 1.823 -0.547 -1.122", "H -1.265 -0.036 0.593", "H -0.430 -3.717 -0.136", "H 0.162 -2.416 0.532", "H -1.566 -1.634 -0.362", "H -2.920 -0.984 0.098", "H -0.291 1.797 -3.385", "H -1.451 0.852 -3.021"], "held point 1": ["O 1.091 2.275 1.175", "Si -0.455 2.363 0.677", "O -1.065 3.588 1.587", "O -0.605 2.799 -0.895", "O -1.270 0.977 0.975", "B 0.059 -1.023 2.933", "O 0.805 -1.452 1.920", "F 0.346 0.064 3.667", "F -1.033 -1.708 3.310", "F 2.421 0.095 0.903", "N 1.771 -0.880 -1.513", "O -0.145 -2.729 -0.333", "O -1.885 -0.770 -1.018", "O -0.321 0.738 -2.630", "H 1.609 1.428 1.059", "H -1.973 3.869 1.406", "H -0.484 2.106 -1.592", "H 1.525 -0.807 1.560", "H 1.149 -0.223 -2.025", "H 2.573 -1.134 -2.097", "H 2.099 -0.444 -0.612", "H 1.221 -1.724 -1.278", "H -1.526 0.367 0.239", "H -0.327 -3.678 -0.263", "H 0.148 -2.435 0.560", "H -1.368 -1.586 -0.796", "H -2.807 -1.046 -1.126", "H -1.006 0.150 -2.225", "H -0.547 0.821 -3.568"], "the products' complex": ["O -1.300 -1.616 2.187", "Si -0.237 -1.948 1.013", "O -0.862 -1.583 -0.458", "O 1.138 -1.065 1.242", "O 0.044 -3.553 1.187", "B 2.064 -0.404 -2.307", "O 0.879 -1.213 -2.417", "F 2.630 -0.623 -1.013", "F 3.032 -0.712 -3.283", "F 1.774 0.996 -2.419", "N -0.017 2.254 -0.580", "O 0.684 1.544 2.080", "O -2.393 0.710 -0.514", "O -2.050 0.960 2.256", "H -1.623 -0.675 2.273", "H -0.225 -1.433 -1.217", "H 1.712 -0.903 0.464", "H 0.460 -1.146 -3.287", "H 0.644 1.820 -1.246", "H -0.103 3.253 -0.789", "H 0.331 2.122 0.393", "H 0.651 -3.990 0.572", "H -0.946 1.789 -0.665", "H 1.325 1.931 2.694", "H 0.973 0.617 1.918", "H -1.973 -0.180 -0.581", "H -3.163 0.698 -1.101", "H -2.307 1.018 1.310", "H -1.142 1.333 2.289"], "saddle 3": ["O -0.185 2.803 2.380", "Si -0.566 2.109 0.949", "O -1.627 3.082 0.174", "O 0.676 2.004 -0.101", "O -1.170 0.615 1.283", "B -0.084 -0.843 2.515", "O 0.712 -1.403 1.586", "F -1.182 -1.511 2.928", "F 0.374 0.109 3.372", "F 2.298 0.107 0.366", "N 1.603 -1.154 -1.905", "O -0.275 -2.851 -0.522", "O -1.931 -0.663 -0.902", "O -0.268 0.934 -2.513", "H 0.148 2.227 3.086", "H -2.430 3.357 0.640", "H 1.368 1.288 0.079", "H 1.416 -0.801 1.168", "H 0.998 -0.466 -2.390", "H 1.018 -1.952 -1.596", "H 2.347 -1.479 -2.529", "H 2.004 -0.687 -1.052", "H -1.494 0.094 0.481", "H -0.497 -3.782 -0.371", "H 0.057 -2.499 0.337", "H -1.447 -1.518 -0.847", "H -1.457 -0.150 -1.594", "H -0.483 1.538 -3.240", "H 0.080 1.494 -1.782"], "intermediate 3": ["O -2.359 -2.220 1.158", "Si -1.274 -0.986 1.209", "O -1.088 -0.488 2.745", "O 0.148 -1.632 0.699", "O -1.751 0.260 0.297", "B -1.634 0.795 -1.016", "O -0.283 1.442 -1.248", "F -2.603 1.797 -1.217", "F 0.856 2.399 0.657", "F -1.777 -0.194 -2.032", "N 2.371 0.160 0.570", "O 1.648 -0.044 -2.248", "O 0.100 -2.274 -1.946", "O -0.206 2.021 3.012", "H -3.294 -2.015 1.312", "H -0.777 0.451 2.882", "H 0.176 -1.977 -0.228", "H 0.419 0.864 -1.685", "H 0.171 1.890 -0.401", "H 3.213 0.068 1.144", "H 2.599 0.082 -0.433", "H 1.683 -0.588 0.788", "H 1.905 1.087 0.722", "H 1.928 0.166 -3.152", "H 1.245 -0.943 -2.288", "H -0.728 -1.832 -2.210", "H 0.074 -3.163 -2.332", "H -0.936 2.649 3.126", "H 0.176 2.224 2.115"], "saddle 4": ["O -2.718 -1.837 1.002", "Si -1.403 -0.853 1.012", "O -1.226 -0.257 2.522", "O -0.105 -1.811 0.705", "O -1.523 0.368 -0.039", "B -1.828 0.566 -1.454", "O -0.880 1.465 -2.050", "F -3.131 1.120 -1.596", "F -0.324 2.905 0.352", "F -1.858 -0.722 -2.135", "N 2.264 -0.169 1.010", "O 1.724 0.340 -1.736", "O 0.464 -2.095 -1.946", "O 0.746 1.659 2.611", "H -3.593 -1.432 1.097", "H -0.541 0.442 2.656", "H 0.106 -2.033 -0.235", "H 0.032 1.113 -2.004", "H -0.647 2.156 -0.141", "H 3.219 -0.434 1.268", "H 2.228 0.151 0.018", "H 1.624 -0.979 1.087", "H 1.911 0.577 1.641", "H 2.399 0.550 -2.398", "H 1.433 -0.581 -1.933", "H -0.399 -1.762 -2.268", "H 0.641 -2.921 -2.422", "H 0.968 2.157 3.412", "H 0.418 2.313 1.965"]}, "notes_on_the_results": {"doubts": ["The highest point of the climb is held point 1, and no saddle, so the barrier is only a rough one."]}, "run_times": ["search by a learned potential (OrbMol-v2) plus a model of solvation (29 atoms): 936 s on 32 vCPUs (AMD EPYC).", "convergence of saddles, with the descents to their ends, by B3LYP-D4 in C-PCM water, in PySCF, 5 runs (29 atoms): 432 to 720 s each on 8 vCPUs (AMD EPYC, Intel Xeon).", "relaxation of the lowest candidates by B3LYP-D4 in C-PCM water, in PySCF, 7 runs (29 atoms): 101 to 685 s each on 8 vCPUs (AMD EPYC).", "vibrations by B3LYP-D4 in C-PCM water, in PySCF, 11 runs (29 atoms): 597 to 1,041 s each on 32 vCPUs (AMD EPYC, Intel Xeon).", "def2-TZVPD single points in PySCF, in four functionals in SMD water, and in ωB97M-V also in C-PCM and a vacuum, 12 runs (29 atoms): 664 to 1,054 s each on 8 vCPUs (AMD EPYC, Intel Xeon).", "search by a learned potential (OrbMol-v2) plus a model of solvation, 4 runs (12 to 29 atoms): 67 to 951 s each on 16 vCPUs (AMD EPYC).", "relaxed scan of a bond by B3LYP-D4 in C-PCM water, in PySCF (29 atoms): 299 s on 8 vCPUs (AMD EPYC).", "relaxation of the lowest candidates by B3LYP-D4 in C-PCM water, in PySCF, 7 runs (2 to 17 atoms): 12 to 290 s each on 4 vCPUs (AMD EPYC).", "vibrations by B3LYP-D4 in C-PCM water, in PySCF, 4 runs (2 to 12 atoms): 7 to 260 s each on 4 vCPUs (AMD EPYC).", "vibrations by B3LYP-D4 in C-PCM water, in PySCF, 2 runs (17 atoms): 160 to 161 s each on 16 vCPUs (AMD EPYC).", "def2-TZVPD single points in PySCF, in four functionals in SMD water, and in ωB97M-V also in C-PCM and a vacuum, 6 runs (2 to 17 atoms): 11 to 171 s each on 4 vCPUs (AMD EPYC, Intel Xeon).", "search by a learned potential (OrbMol-v2) plus a model of solvation, 3 runs (2 to 9 atoms): 11 to 208 s each on 4 vCPUs (AMD EPYC)."]}